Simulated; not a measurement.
{"subject": "A step of wet etching: the Ge–Ge bond of GeH₂F–GeH₃, attacked in water by H₂O₂, as an oxidant, with 3 further water molecules", "context": "The cluster is a free molecule that stands for one site of germanium, with no lattice to hold it. The etchant is met in peroxide baths. Clusters and etchants are crossed systematically, so this needn't be a workable etch, and one step's rate isn't a film's etch rate.", "cluster_smiles": "[F][GeH2:1][GeH3:2]", "etchant_smiles": "[OH:3][OH:4]", "numbered_atoms": "1 is the centre, 2 leaves it, and 3 or an atom like it attacks, and parts from 4. Protons on N, O, S and halogens are free to move, so the names are of the starting forms.", "total_charge": 0, "method": {"search": "A learned potential (OrbMol-v2), with a correction for the solvent that we fitted to DFT, searched at random for the complexes, intermediates and saddles, with protons passing directly or by way of the other molecules. It kept only paths on which the named etchant breaks the named bond, though a water may bind the centre too, and which leave the cluster's other bonds whole. So an attack by another of the molecules, on another bond or on a capping group may be faster. Most of that search ran on a quicker network that we taught to copy the potential, which then refined the lowest. All structures are closed shells, so no path by way of radicals, or of the solid's own electrons and holes, was searched.", "structures_and_vibrations": "B3LYP-D4 in PySCF, in a C-PCM continuum of water with SMD's radii (but at least 2 Å for metals), then converged the lowest candidates, followed each saddle downhill to both its ends by relaxations in short steps, and gave the vibrations, by differences of its forces. Its basis is def2-SVP on H to F, and def2-TZVP on heavier atoms without the main groups' f functions, with diffuse functions on N, chalcogens and halogens. Every structure, vibration and energy here is from DFT or beyond. ", "energies": "Final energies are single points by PySCF, in the def2-TZVPD basis with density fitting, in SMD's continuum of water at 25 °C, with SMD18's radii for Br and I and at least 2 Å for each metal. Elements past Kr have def2's scalar-relativistic core potentials, and there is no other relativity, no spin–orbit coupling and no counterpoise correction. The second continuum is C-PCM, with 1.2 times the van der Waals radii (1.32 Å for H, and at least 2.4 Å for metals) and no surface tensions. The values in a vacuum are on the same structures. There most ions with two or more negative charges don't bind their last electrons, which only the basis holds in. CCSD(T) is a composite estimate of its basis limit in a vacuum, with ωB97M-V's solvation energy added: Hartree–Fock in quadruple zeta, MP2's correlation extrapolated from triple and quadruple zeta (both by PySCF), and Psi4's DLPNO-CCSD(T) less its local MP2 in triple zeta, with its normal cut-offs, but for a tight one on pairs and looser ones on triples. The bases are jun-cc-pV(n+d)Z for H, B to F and Al to Cl, cc-pwCVnZ for the d block, and aug-cc-pwCVnZ less its highest diffuse shell for the heavier p block, with core potentials from Cu on. The d block's outer cores and the heavier p block's d shells are correlated, and other cores are frozen. On 14 small reactions of ours, the local approximation was 0.014 eV (0.6% of their mean size) from canonical CCSD(T) on average, and at most 0.04 eV (3%), and bound every complex a little too weakly.", "charges_and_bond_orders": "Charges, Wiberg's bond orders (both in intrinsic atomic orbitals) and frontier levels are ωB97M-V's in SMD. Atoms are numbered by their lines in that point's own structure, and angles are in degrees.", "free_energies": "A free energy adds to each method's energy the zero-point and thermal terms of a rigid rotor and harmonic oscillator, with Grimme's free-rotor entropy for soft modes, at 1 mol/L. Each state is the lowest arrangement that was found for it, with no symmetry number or entropy of conformers, so values are for one bond. Changes of conformer and of hydrogen bonds, the moves of protons away from an intermediate's centre or within the reactants' and products' complexes, and a metal's uptake of water are all taken to be fast.", "barriers_and_rates": "The barrier is the largest rise in free energy along the path, from the separate reactants, their complex, or any intermediate that is reached before that rise's top. B3LYP-D4, with estimated thermal terms, judges which minima off the path are so reached. But where such a minimum seemed deep enough to raise the barrier, and its way in lay within about 30 kJ/mol of that top, ωB97M-V at 25 °C settles it for all methods. Every method's barrier is along the path that is lowest by ωB97M-V, which needn't be its own lowest. Rates are Eyring's, with no tunnelling or recrossing. The continuum is that of pure water at 25 °C at every temperature, which is a rough stand-in for a hot or concentrated bath, and its own entropy is counted in the energy. Bringing molecules together costs a gas's entropy here, so a barrier from the separate reactants probably grows too fast with temperature, by roughly 15 kJ/mol in 100 K, and these rates give no reliable activation energy."}, "known_errors": "These calculations missed their check against measurements, in every method. On 31 measured rates of molecules in water, ωB97M-V's barriers are 13 kJ/mol (17%) off on average, which is over a hundredfold in rate. It orders 49 of 53 clearly different pairs of molecules' rates rightly, but its differences are about as far off as the measured ones are large. Against 19 etch rates of Si, Ge and their compounds, each taken as one site's barrier, it's 27 kJ/mol (30%) off, and orders only 16 of 21 clear pairs rightly, so it doesn't predict selectivities. Its 22 activation energies are 30 kJ/mol (51%) too low on average. No molecule tested an oxidation, fluoride's attack on Si, or any bond of Si or Ge but Si–O, and nothing tested HfO₂, ZrO₂, a low-k film or any III–V compound but AlN. For bonds of Ge, ωB97M-V rightly makes SiGe slower than Si in TMAH, but with a barrier 40 kJ/mol (46%) too high. That of Ge in H₂O₂ is 57 (83%) too high, which wrongly makes it slower than Si there, though it really etches far faster. In our oxidations by peroxides, ωB97M-V is on average 14 kJ/mol (about 12% of the barrier) above CCSD(T) at 100 highest saddles whose O–O is over 1.7 Å, by up to 49, but on average level with it at 292 shorter ones. So a barrier with a long O–O is probably too high, and its choice between two mechanisms with unlike O–O lengths is unreliable. The products' complex is the lowest oxidised form that was found, which may lie further steps beyond the last saddle. In our own tests, three new searches in place of the one, with an earlier and less thorough way of following them up, moved 102 barriers by 4 kJ/mol (6%) on average, 13 of them by over 10, and by at most 26. Converging and vibrating the structures again in a triple-zeta basis on every atom moved 21 smaller cases' barriers by 1.2 kJ/mol (1.4%) on average, and by at most 4. The forces leave out the grid's response. Adding it, on a finer grid, moved 34 structures' free energies by 0.3 kJ/mol on average (0.4% of a typical barrier), and by at most 3.", "separate_reactants": {"about": "The zero of every level is the cluster alone at 1 mol/L, and the etchant together with its waters at 1 mol/L, each in the continuum.", "cluster": {"centre": "Ge2", "centre's_charge": 0.77, "centre's_neighbours": [{"atoms": "Ge2–Ge3", "group": "GeH₃, which leaves", "length_ang": 2.436, "bond_order": 0.97, "charge": 0.28}, {"atoms": "Ge2–F1", "group": "F", "length_ang": 1.819, "bond_order": 0.58, "charge": -0.62, "hydrogen_bonds_accepted": 0, "angle_from_the_leaving_atom": 106}, {"atoms": "Ge2–H4", "group": "H", "length_ang": 1.54, "bond_order": 0.94, "charge": -0.1, "angle_from_the_leaving_atom": 116}, {"atoms": "Ge2–H5", "group": "H", "length_ang": 1.54, "bond_order": 0.94, "charge": -0.1, "angle_from_the_leaving_atom": 116}], "highest_filled_eV": -9.987, "lowest_empty_eV": 1.102}, "etchant_with_its_waters": {"molecules": "H₂O₂ + 3 H₂O", "highest_filled_eV": -10.452}}, "mechanism": "oxidation in several steps", "lowest_path_found": [{"point": "the reactants' complex", "molecules": "Ge₂H₅F + H₂O₂ + 3 H₂O", "free_energy_at_25_C_kJ_per_mol": {"ωB97M-V": 25.6, "PBE0-D3(BJ)": 27.2, "r²SCAN-D4": 24.4, "LC-ωPBE-D3(BJ)": 27.2, "ωB97M-V in C-PCM": 26.8}, "energy_without_thermal_terms_by_ωB97M-V_kJ_per_mol": -29.2, "centre": "Ge2", "centre's_charge": 0.73, "centre's_neighbours": [{"atoms": "Ge2–Ge3", "group": "GeH₃, which leaves", "length_ang": 2.435, "bond_order": 0.97, "charge": 0.26}, {"atoms": "Ge2–F1", "group": "F", "length_ang": 1.853, "bond_order": 0.52, "charge": -0.65, "hydrogen_bonds_accepted": 0, "angle_from_the_leaving_atom": 100}, {"atoms": "Ge2–H9", "group": "H", "length_ang": 1.534, "bond_order": 0.94, "charge": -0.1, "angle_from_the_leaving_atom": 120}, {"atoms": "Ge2–H10", "group": "H", "length_ang": 1.536, "bond_order": 0.94, "charge": -0.1, "angle_from_the_leaving_atom": 118}]}, {"point": "saddle 1", "what": "Between the two ends of its descents, Ge2–O5 forms, H17 moves from O5 to O6 and H18 moves from O6 to O7.", "unstable_mode_per_cm": "458i", "that_mode_mostly_changes": ["O6–H18", "O7–H18"], "free_energy_at_25_C_kJ_per_mol": {"ωB97M-V": 69.3, "PBE0-D3(BJ)": 63.5, "r²SCAN-D4": 49.2, "LC-ωPBE-D3(BJ)": 67.0, "ωB97M-V in C-PCM": 79.1}, "energy_without_thermal_terms_by_ωB97M-V_kJ_per_mol": 16.1, "note": "By ωB97M-V, with the thermal terms, it lies under a neighbouring minimum, and so is no barrier from that side.", "centre": "Ge2", "centre's_charge": 0.7, "centre's_neighbours": [{"atoms": "Ge2–Ge3", "group": "GeH₃, which leaves", "length_ang": 2.441, "bond_order": 0.95, "charge": 0.24}, {"atoms": "Ge2–F1", "group": "F", "length_ang": 2.032, "bond_order": 0.33, "charge": -0.68, "hydrogen_bonds_accepted": 1, "angle_from_the_leaving_atom": 89}, {"atoms": "Ge2–O5", "group": "O(O)", "length_ang": 2.048, "bond_order": 0.42, "charge": -0.52, "hydrogen_bonds_accepted": 1, "angle_from_the_leaving_atom": 88}, {"atoms": "Ge2–H9", "group": "H", "length_ang": 1.539, "bond_order": 0.92, "charge": -0.12, "angle_from_the_leaving_atom": 125}, {"atoms": "Ge2–H10", "group": "H", "length_ang": 1.537, "bond_order": 0.94, "charge": -0.1, "angle_from_the_leaving_atom": 119}], "other_changing_bonds": [{"atoms": "O5–H17", "length_ang": 1.562, "bond_order": 0.18}, {"atoms": "O6–H17", "length_ang": 1.025, "bond_order": 0.66}, {"atoms": "O6–H18", "length_ang": 1.263, "bond_order": 0.37}, {"atoms": "O7–H18", "length_ang": 1.163, "bond_order": 0.46}]}, {"point": "intermediate 1", "what": "an adduct", "molecules": "Ge₂H₆O₂F⁻ + H₃O⁺ + 2 H₂O", "free_energy_at_25_C_kJ_per_mol": {"ωB97M-V": 71.1, "PBE0-D3(BJ)": 66.8, "r²SCAN-D4": 53.0, "LC-ωPBE-D3(BJ)": 69.9, "ωB97M-V in C-PCM": 79.8}, "energy_without_thermal_terms_by_ωB97M-V_kJ_per_mol": 14.7, "centre": "Ge2", "centre's_charge": 0.7, "centre's_neighbours": [{"atoms": "Ge2–Ge3", "group": "GeH₃, which leaves", "length_ang": 2.441, "bond_order": 0.95, "charge": 0.24}, {"atoms": "Ge2–F1", "group": "F", "length_ang": 2.061, "bond_order": 0.31, "charge": -0.68, "hydrogen_bonds_accepted": 1, "angle_from_the_leaving_atom": 88}, {"atoms": "Ge2–O5", "group": "O(O)", "length_ang": 2.023, "bond_order": 0.45, "charge": -0.53, "hydrogen_bonds_accepted": 1, "angle_from_the_leaving_atom": 89}, {"atoms": "Ge2–H9", "group": "H", "length_ang": 1.536, "bond_order": 0.93, "charge": -0.12, "angle_from_the_leaving_atom": 125}, {"atoms": "Ge2–H10", "group": "H", "length_ang": 1.539, "bond_order": 0.94, "charge": -0.1, "angle_from_the_leaving_atom": 119}]}, {"point": "saddle 2", "what": "Between the two ends of its descents, Ge2–O5 forms, Ge3–O4 forms, Ge2–Ge3 breaks and O4–O5 breaks.", "unstable_mode_per_cm": "502i", "that_mode_mostly_changes": ["O4–O5", "Ge3–O4"], "free_energy_at_25_C_kJ_per_mol": {"ωB97M-V": 130.6, "PBE0-D3(BJ)": 117.4, "r²SCAN-D4": 81.8, "LC-ωPBE-D3(BJ)": 152.5, "ωB97M-V in C-PCM": 130.3}, "energy_without_thermal_terms_by_ωB97M-V_kJ_per_mol": 82.0, "centre": "Ge2", "centre's_charge": 0.85, "centre's_neighbours": [{"atoms": "Ge2–Ge3", "group": "GeH₃, which leaves", "length_ang": 2.541, "bond_order": 0.73, "charge": 0.28}, {"atoms": "Ge2–F1", "group": "F", "length_ang": 1.912, "bond_order": 0.43, "charge": -0.68, "hydrogen_bonds_accepted": 0, "angle_from_the_leaving_atom": 87}, {"atoms": "Ge2–O4", "group": "O(O)", "length_ang": 1.961, "bond_order": 0.51, "charge": -0.51, "hydrogen_bonds_accepted": 1, "angle_from_the_leaving_atom": 69}, {"atoms": "Ge2–O5", "group": "OH₂(O)", "length_ang": 3.18, "bond_order": 0.05, "charge": -0.44, "hydrogen_bonds_accepted": 0, "angle_from_the_leaving_atom": 96}, {"atoms": "Ge2–H9", "group": "H", "length_ang": 1.537, "bond_order": 0.92, "charge": -0.11, "angle_from_the_leaving_atom": 120}, {"atoms": "Ge2–H10", "group": "H", "length_ang": 1.537, "bond_order": 0.92, "charge": -0.12, "angle_from_the_leaving_atom": 122}], "other_changing_bonds": [{"atoms": "Ge3–O4", "length_ang": 2.595, "bond_order": 0.2}, {"atoms": "O4–O5", "length_ang": 1.693, "bond_order": 0.69}]}, {"point": "the products' complex", "molecules": "Ge₂H₇O₂F + 3 H₂O", "free_energy_at_25_C_kJ_per_mol": {"ωB97M-V": -346.9, "PBE0-D3(BJ)": -329.9, "r²SCAN-D4": -345.3, "LC-ωPBE-D3(BJ)": -342.3, "ωB97M-V in C-PCM": -348.2}, "energy_without_thermal_terms_by_ωB97M-V_kJ_per_mol": -408.7, "centre": "Ge2", "centre's_charge": 1.2, "centre's_neighbours": [{"atoms": "Ge2–Ge3", "group": "GeH₃(O), which leaves", "length_ang": 3.223, "bond_order": 0, "charge": 0.81}, {"atoms": "Ge2–F1", "group": "F", "length_ang": 1.864, "bond_order": 0.49, "charge": -0.65, "hydrogen_bonds_accepted": 0}, {"atoms": "Ge2–O4", "group": "O(Ge)", "length_ang": 1.815, "bond_order": 0.71, "charge": -0.9, "hydrogen_bonds_accepted": 2}, {"atoms": "Ge2–O5", "group": "OH₂", "length_ang": 2.273, "bond_order": 0.27, "charge": -0.74, "hydrogen_bonds_accepted": 0}, {"atoms": "Ge2–H9", "group": "H", "length_ang": 1.523, "bond_order": 0.91, "charge": -0.1}, {"atoms": "Ge2–H10", "group": "H", "length_ang": 1.524, "bond_order": 0.9, "charge": -0.11}]}], "barrier": {"at_25_C_kJ_per_mol": {"ωB97M-V": 130.6, "PBE0-D3(BJ)": 117.4, "r²SCAN-D4": 81.8, "LC-ωPBE-D3(BJ)": 152.5, "ωB97M-V in C-PCM": 130.3}, "range_over_the_methods_kJ_per_mol": 70.7, "that_range_as_percent_of_ωB97M-V's_barrier": 54, "by_ωB97M-V_it_runs": "from the separate reactants to saddle 2", "its_parts_by_ωB97M-V_kJ_per_mol": {"energy_in_a_vacuum": 55.9, "the_continuum": 26.1, "zero_point_energy": -0.5, "thermal_enthalpy": 1.9, "minus_T_times_entropy": 47.3}, "the_same_rise_by_the_structures'_B3LYP-D4_kJ_per_mol": 114.6}, "rates": [{"celsius": 25, "barrier_by_ωB97M-V_kJ_per_mol": 130.6, "log10_of_the_rate_per_second_with_1_mol_per_L_of_etchant": {"ωB97M-V": -10.1, "PBE0-D3(BJ)": -7.8, "r²SCAN-D4": -1.5, "LC-ωPBE-D3(BJ)": -13.9, "ωB97M-V in C-PCM": -10.0}, "log10_of_the_dilute_rate_constant_from_the_separate_reactants_by_ωB97M-V_L_per_mol_s": -10.1}, {"celsius": 80, "barrier_by_ωB97M-V_kJ_per_mol": 140.2, "log10_of_the_rate_per_second_with_1_mol_per_L_of_etchant": {"ωB97M-V": -7.9, "PBE0-D3(BJ)": -5.9, "r²SCAN-D4": -0.7, "LC-ωPBE-D3(BJ)": -11.1, "ωB97M-V in C-PCM": -7.8}}], "another_path": {"mechanism": "oxidation in one step", "points": ["the reactants' complex", {"point": "saddle 3", "what": "Between the two ends of its descents, Ge2–O4 forms, Ge3–O4 forms, Ge2–Ge3 breaks, O4–O5 breaks, H15 moves from O4 to O7, H17 moves from O8 to O6, H19 moves from O6 to O5 and H21 moves from O7 to O8.", "unstable_mode_per_cm": "512i", "that_mode_mostly_changes": ["O4–O5", "Ge3–O4", "O6–H19"], "free_energy_at_25_C_kJ_per_mol": {"ωB97M-V": 138.3, "PBE0-D3(BJ)": 123.9, "r²SCAN-D4": 90.5, "LC-ωPBE-D3(BJ)": 158.2, "ωB97M-V in C-PCM": 138.1}, "energy_without_thermal_terms_by_ωB97M-V_kJ_per_mol": 84.8, "centre": "Ge2", "centre's_charge": 0.83, "centre's_neighbours": [{"atoms": "Ge2–Ge3", "group": "GeH₃, which leaves", "length_ang": 2.53, "bond_order": 0.75, "charge": 0.28}, {"atoms": "Ge2–F1", "group": "F", "length_ang": 1.909, "bond_order": 0.43, "charge": -0.68, "hydrogen_bonds_accepted": 0, "angle_from_the_leaving_atom": 87}, {"atoms": "Ge2–O4", "group": "O(O)", "length_ang": 1.987, "bond_order": 0.48, "charge": -0.49, "hydrogen_bonds_accepted": 1, "angle_from_the_leaving_atom": 70}, {"atoms": "Ge2–H9", "group": "H", "length_ang": 1.537, "bond_order": 0.92, "charge": -0.11, "angle_from_the_leaving_atom": 121}, {"atoms": "Ge2–H10", "group": "H", "length_ang": 1.536, "bond_order": 0.92, "charge": -0.12, "angle_from_the_leaving_atom": 122}], "other_changing_bonds": [{"atoms": "Ge3–O4", "length_ang": 2.619, "bond_order": 0.18}, {"atoms": "O4–O5", "length_ang": 1.676, "bond_order": 0.7}, {"atoms": "O5–H19", "length_ang": 1.069, "bond_order": 0.58}, {"atoms": "O6–H19", "length_ang": 1.422, "bond_order": 0.25}]}, "the products' complex"], "barrier_at_25_C_kJ_per_mol": {"ωB97M-V": 138.3, "PBE0-D3(BJ)": 123.9, "r²SCAN-D4": 90.5, "LC-ωPBE-D3(BJ)": 158.2, "ωB97M-V in C-PCM": 138.1}}, "net_reaction": {"about": "That bond's reaction with the neutral reagent, between separate molecules in the continuum with no explicit water, each at 1 mol/L but for water, which is pure. The path's own products may differ from these, as by taking up water. Against eight measured equilibria, ωB97M-V's net reactions are 28 kJ/mol (109%) too favourable for the four in which HF replaces a borate's OH, and 6 (47%) off on average for the rest.", "smiles": "OO + [F][GeH2][GeH3] >> O + [F][GeH2][O][GeH3]", "free_energy_at_25_C_kJ_per_mol": {"ωB97M-V": -366.8, "PBE0-D3(BJ)": -351.0, "r²SCAN-D4": -361.1, "LC-ωPBE-D3(BJ)": -365.5, "CCSD(T)": -374.8, "ωB97M-V in C-PCM": -363.5}, "energy_without_thermal_terms_by_ωB97M-V_kJ_per_mol": -383.6}, "starts_in_the_search": 8389, "series": ["Ge–GeH₃, with H or F on the centre, in which what changes is the number of F groups on the centre", "GeH₂F–GeH₃ with each etchant"], "structures_ang": {"the separate cluster": ["F -2.134 0.991 0.185", "Ge -0.422 1.012 -0.432", "Ge 0.600 -1.042 0.387", "H 0.129 2.326 0.151", "H -0.617 1.112 -1.956", "H 2.052 -1.108 -0.118", "H -0.192 -2.250 -0.141", "H 0.583 -1.040 1.926"], "the reactants' complex": ["F 3.765 -1.251 -1.462", "Ge 1.928 -1.251 -1.220", "Ge 1.784 -0.422 1.065", "O -1.312 -0.381 -2.096", "O -0.697 -1.337 -1.213", "O -2.182 -0.967 0.968", "O -1.364 1.623 1.517", "O -0.379 1.911 -1.067", "H 1.535 -0.334 -2.385", "H 1.647 -2.742 -1.462", "H 1.686 1.114 1.066", "H 3.076 -0.837 1.799", "H 0.574 -1.017 1.800", "H -2.023 2.267 1.822", "H -1.242 -1.249 -0.375", "H -1.960 -0.040 1.221", "H -3.124 -0.948 0.739", "H -0.655 1.652 2.180", "H -0.699 1.872 -0.136", "H 0.586 1.848 -0.995", "H -0.945 0.489 -1.766"], "saddle 1": ["F -1.917 0.691 -1.790", "Ge -0.190 1.294 -0.907", "Ge -1.297 1.159 1.264", "O 2.637 1.944 -0.868", "O 1.565 1.680 0.076", "O 2.007 -0.691 1.004", "O 0.069 -2.120 0.736", "O -1.605 -1.861 -1.227", "H 0.502 0.123 -1.629", "H -0.200 2.628 -1.671", "H -0.294 1.014 2.427", "H -2.271 -0.034 1.309", "H -2.112 2.450 1.495", "H 2.802 1.074 -1.280", "H 2.748 -1.060 0.497", "H -0.569 -1.951 -0.046", "H 1.868 0.268 0.670", "H 0.980 -1.401 0.818", "H -0.458 -2.035 1.549", "H -1.815 -0.920 -1.470", "H -2.450 -2.255 -0.958"], "intermediate 1": ["F -2.010 0.378 -1.695", "Ge -0.259 1.149 -0.928", "Ge -1.300 1.129 1.280", "O 2.496 1.924 -1.068", "O 1.470 1.733 -0.053", "O 2.065 -0.650 0.956", "O 0.081 -2.174 0.907", "O -1.670 -2.061 -0.890", "H 0.443 -0.048 -1.587", "H -0.399 2.403 -1.809", "H -0.258 1.090 2.416", "H -2.236 -0.085 1.438", "H -2.147 2.408 1.454", "H 2.418 2.872 -1.271", "H 2.784 -1.019 0.419", "H -0.618 -2.068 0.123", "H 1.898 0.274 0.596", "H 0.894 -1.493 0.871", "H -0.393 -2.024 1.744", "H -1.409 -2.596 -1.655", "H -1.851 -1.142 -1.247"], "saddle 2": ["F -3.278 -0.258 2.211", "Ge -1.871 -0.650 0.977", "Ge -2.100 1.754 0.187", "O -0.593 -0.258 -0.458", "O 0.414 -1.469 -1.077", "O 1.649 0.012 -2.821", "O 2.093 -1.618 0.893", "O 1.617 1.054 0.682", "H -2.632 -1.780 0.267", "H -0.860 -1.062 2.060", "H -3.541 1.799 -0.365", "H -2.023 2.561 1.501", "H -1.156 2.399 -0.838", "H 0.785 0.726 0.269", "H 1.690 -2.005 1.686", "H 1.997 0.797 -2.368", "H 2.427 -0.412 -3.218", "H 2.071 -0.640 1.039", "H 1.065 -1.607 -0.300", "H 0.920 -0.922 -1.769", "H 1.327 1.580 1.443"], "the products' complex": ["F -3.165 0.398 0.163", "Ge -1.660 -0.285 -0.699", "Ge -0.976 2.215 1.217", "O -0.489 0.744 0.231", "O 0.160 -1.132 -1.762", "O 1.204 -0.809 1.749", "O 1.325 -2.863 -0.034", "O 1.709 1.156 -1.388", "H -1.798 -1.714 -0.192", "H -2.001 0.243 -2.088", "H -1.839 3.120 0.327", "H -1.715 1.727 2.470", "H 0.382 2.847 1.553", "H 0.959 1.178 -0.749", "H 0.614 -1.808 -1.190", "H 0.723 -1.014 2.565", "H 0.587 -0.239 1.227", "H 2.252 -3.064 -0.233", "H 1.353 -2.190 0.694", "H 0.823 -0.413 -1.877", "H 1.554 1.904 -1.985"], "saddle 3": ["F 2.128 0.561 2.771", "Ge 0.671 -0.011 1.679", "Ge -0.124 2.390 1.721", "O -1.023 0.173 0.657", "O -1.840 -1.123 -0.022", "O -0.031 -2.584 -0.913", "O -0.331 1.195 -1.828", "O 0.972 -0.985 -2.796", "H 0.146 -1.043 2.690", "H 1.556 -0.544 0.542", "H 1.124 3.179 1.272", "H -0.384 2.641 3.222", "H -1.335 2.884 0.917", "H 1.924 -0.818 -2.713", "H -0.635 0.873 -0.945", "H 0.641 -2.716 -0.225", "H 0.418 -2.034 -1.620", "H -1.142 1.414 -2.311", "H -1.060 -1.762 -0.377", "H -2.209 -1.542 0.778", "H 0.533 -0.145 -2.500"]}, "run_times": ["search by a learned potential (OrbMol-v2) plus a model of solvation, 2 runs (13 to 21 atoms): 121 to 1,123 s each on 16 vCPUs (AMD EPYC).", "convergence of saddles, with the descents to their ends, by B3LYP-D4 in C-PCM water, in PySCF, 5 runs (21 atoms): 240 to 1,015 s each on 8 vCPUs (AMD EPYC).", "relaxation of the lowest candidates by B3LYP-D4 in C-PCM water, in PySCF, 3 runs (21 atoms): 262 to 626 s each on 8 vCPUs (AMD EPYC, Intel Xeon).", "vibrations by B3LYP-D4 in C-PCM water, in PySCF, 6 runs (21 atoms): 360 to 496 s each on 16 vCPUs (AMD EPYC).", "def2-TZVPD single points in PySCF, in four functionals in SMD water, and in ωB97M-V also in C-PCM and a vacuum, 13 runs (3 to 21 atoms): 18 to 678 s each on 4 vCPUs (AMD EPYC, Intel Xeon).", "search by a learned potential (OrbMol-v2) plus a model of solvation, 4 runs (3 to 9 atoms): 10 to 151 s each on 4 vCPUs (AMD EPYC).", "relaxation of the lowest candidates by B3LYP-D4 in C-PCM water, in PySCF, 5 runs (3 to 13 atoms): 17 to 245 s each on 4 vCPUs (AMD EPYC, Intel Xeon).", "vibrations by B3LYP-D4 in C-PCM water, in PySCF, 5 runs (3 to 13 atoms): 7 to 184 s each on 4 vCPUs (AMD EPYC, Intel Xeon)."]}